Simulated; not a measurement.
{"formula": "Sc4InN2S", "space_group": "P-6m2", "property": "orbital make-up of the electronic states", "method": {"name": "r²SCAN, with Löwdin's projections of the states", "program": "our DFT code", "known_error": "In our tests on 61 crystals, our DFT code and VASP agreed within 0.05 eV on a centre and 1 point on a share nine times in ten, but another choice of orbitals often changes a share by 10 to 60% of itself, and typically moves a centre by 0.1 eV, or by 0.3 for an early metal's d and 0.7 for a metal's p."}, "notes": ["Our DFT code projects the states on free atoms' orbitals, made orthogonal by Löwdin's method, and our own script averages over energy, so counts and shares are approximate.", "A shell's centre is the mean energy of the middle 80% of its filled states, over all its element's atoms, and its marks are the means around their 10% and 90% points. Its count includes its share of the bonds, so a formally empty shell has one too.", "What a shell has below the lowest energy that is counted, as in the 2s bands of N, O and F, is left out, so its count can be short.", "Energies are from the Fermi level, and states are counted down to −12 eV, or −17 for In 5s. A shell may have gaps between its marks, so its centre is a mean and needn't be a level. Weight in a distant band can pull a mark far out, and the centre too.", "Densities of states are of both spins, and are converged to about 5%, except beside narrow peaks and in dips. Those at the Fermi level are averaged over about 0.1 eV, so beside a steep edge they take in its tail.", "The rest of the states lies in shells that aren't named, such as most elements' outer s, or in no orbital, as between the atoms. Most metals' empty p shells aren't projected on, so their neighbours' counts and shares take in part of that weight.", "The d shell of Sc is wide enough to take in part of the neighbours' states, so its weight in the filled states and at the Fermi level can be too high.", "These states are calculated without spin–orbit coupling, which would split In 5p."], "values": {"filled_shells": {"Sc 3d": {"electrons_per_atom": 1.6, "centre_eV": -2.83, "lower_mark_eV": -5.4, "upper_mark_eV": -0.2}, "In 5s": {"electrons_per_atom": 1.2, "centre_eV": -5.16, "lower_mark_eV": -7.8, "upper_mark_eV": -2.1}, "In 5p": {"electrons_per_atom": 2.3, "centre_eV": -2.14, "lower_mark_eV": -6.1, "upper_mark_eV": -0.6}, "N 2p": {"electrons_per_atom": 4.2, "centre_eV": -4.16, "lower_mark_eV": -5.2, "upper_mark_eV": -3.6}, "S 3p": {"electrons_per_atom": 4.8, "centre_eV": -4.75, "lower_mark_eV": -6.4, "upper_mark_eV": -2.9}}, "states_at_the_fermi_level_per_eV_per_atom": 0.45, "mean_states_per_eV_per_atom_in_ranges_from_the_fermi_level": {"−1.5 to 0 eV": 0.33, "−0.3 to 0 eV": 0.46, "0 to 0.3 eV": 0.42, "0 to 1.5 eV": 0.37}, "shares_at_the_fermi_level_percent": {"Sc 3d": 83, "In 5p": 8, "N 2p": 2, "S 3p": 1, "In 5s": 1, "the rest": 4}, "states_at_the_fermi_level_per_eV_per_atom_of_its_element": {"Sc 3d": 0.76, "In 5s": 0.037, "In 5p": 0.3, "N 2p": 0.035, "S 3p": 0.05}}, "structure": {"cell": {"a": 3.317, "c": 13.254}, "sites": [["Sc", "2g", 0, 0, 0.3672], ["Sc", "2h", "1/3", "2/3", 0.1872], ["In", "1a", 0, 0, 0], ["N", "2i", "2/3", "1/3", 0.2774], ["S", "1d", "1/3", "2/3", 0.5]], "relaxed_in": "r²SCAN", "starting_structure": "a calculated one from the Open Quantum Materials Database"}, "ground_state": {"method": "r²SCAN", "program": "our DFT code", "energy_above_hull_meV_per_atom": 40, "magnetic_order": "none"}, "notes_on_the_results": {"notes": ["Within 1.5 eV of the Fermi level the density of states, per eV and atom and averaged over about 0.1 eV, is highest (0.57) at the upper end of that range. Within 1.5 eV of the Fermi level it is lowest (0.20) at the lower end of that range."]}, "run_times": {"this_property": ["Our DFT code, r²SCAN single point with density of states (8 atoms, 432 k-points, 2,645-point k-mesh for the density of states): 46 s on 4 vCPUs (AMD EPYC)."]}}